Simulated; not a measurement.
{"formula": "Ba3SrO4", "space_group": "Cmmm", "property": "point defect", "of": {"defect": "Pr on Sr's site"}, "method": {"name": "HSE06 supercell at one k-point, with the atoms held where r²SCAN left them after a search in PBEsol, and corrected for its size, with the 4f electrons of Pr held in the core, as many as Pr³⁺ has", "program": "VASP 6.6.1, with our DFT code for the band gap and the permittivities, and pydefect 0.10.1 for the correction", "known_error": "This sort of defect wasn't checked systematically, but donors' levels deeper than 0.1 eV were 0.3 eV from measured ones on average, and anion vacancies' 0.5 eV; any level at which the 4f shell of Pr gains or loses an electron is missing, and so is any charge that needs one."}, "notes": ["Charges from +1 to −1 were calculated, in a supercell of 48 atoms whose images lie 10.2 Å apart. There, at one mean-value k-point, away from Γ, VASP relaxed ten defect structures with PBEsol, and then, with r²SCAN, the best at each charge that the defect held. A relaxation stops, often at its first step in the second functional, once it is predicted to gain under 4 meV more in the first or 8 meV in the second, and that gain is counted. One that runs out of steps may have up to 50 meV left. The size correction (after Kumagai and Oba) uses a static permittivity of 49 to 64 by axis.", "Only the nearest neighbours are listed, so longer bonds may be left out.", "The remaining notes are on the crystal's structure and ground state.", "The gap in r²SCAN is typically 20 to 30% too narrow, by our tests."], "caution": "Some of these results are doubtful; see the notes after them.", "structure": {"cell": {"a": 7.719, "b": 10.903, "c": 3.853}, "sites": [["Ba", "2a", 0, 0, 0], ["Ba", "4f", 0.25, 0.25, 0.5], ["Sr", "2b", 0.5, 0, 0], ["O", "4h", 0.2595, 0, 0.5], ["O", "4i", 0, 0.2559, 0]], "relaxed_in": "r²SCAN", "starting_structure": "a calculated one from the Alexandria database"}, "values": {"host_band_gap_eV": 3.4, "stable_charges": [1, 0], "further_charges_may_be_stable": true, "transition_levels": [{"charges": "+1/0", "above_valence_band_eV": 3.4, "below_conduction_band_eV": 0.0, "kind": "shallow donor"}]}, "ground_state": {"method": "r²SCAN", "program": "our DFT code", "energy_above_hull_meV_per_atom": 24, "magnetic_order": "none"}, "notes_on_the_results": {"notes": ["VASP then ran HSE06 on two of the defect's structures and on the perfect cell, with the atoms held. Those are the states that were stable in r²SCAN or might become so, and the hybrid hasn't tested any other charge. The valence-band top is the perfect cell's highest level, moved by r²SCAN's step from its k-point to the true top, and the gap of 3.4 eV is HSE06's by our DFT code.", "As the Fermi level rises through the gap, the defect's charge goes from +1 to 0. (+1/0) is shallow: no deeper state of its electron was found, and a hydrogen-like model with a calculated band mass of 0.5 free-electron masses binds it by under 0.01 eV. No negative state was found to be stable in the gap.", "Counting from the valence-band top, the study from r²SCAN's energies, in the same gap, has (+1/0) shallow, under 0.01 eV from the conduction-band bottom by a hydrogen-like model.", "At a charge of +1, it has 6 O at 2.48 to 2.53 Å, where Sr had 6 O at 2.67 Å.", "In HSE06 some of the charge is in a band at a charge of 0, so that state is left out.", "The 4f electrons of Pr are held in the core, so any band edge, level or trapping that they would bring is left out. At a charge of −1 the extra electrons spread widely from each of the search's usual starting structures that settled in PBEsol, whose conduction band lies too low. So four distorted starting structures were relaxed again at a k-point where that band lies 0.61 eV higher. None gave a settled structure with those electrons localised in the gap. A DX centre isn't ruled out.", "These further numbers aren't settled. A state at a charge of 0 isn't counted, since some of the charge is in a band. If it is counted, then by HSE06's own states, at +1 and 0, (+1/0) lies 0.09 eV inside the conduction band. The energy of so spread an electron depends on the cell. At its one k-point, the perfect crystal's lowest empty level lies 0.34 eV above the conduction-band bottom, and the electron gains up to 0.13 eV by exchange with itself.", "A shallow level's depth isn't the hybrid's own, since the model takes its mass and permittivity from the study in r²SCAN. HSE06 often makes so wide a gap too narrow, by a few tenths of an eV or, in the widest, by over 2 eV, so levels may lie further from one edge or both than is given, and one just inside the true gap may be missed."]}, "run_times": {"this_property": ["Our DFT code, r²SCAN single point (8 atoms, 54 k-points): 5 s on 4 vCPUs (AMD EPYC).", "Our DFT code, HSE06 single point with band energies (8 atoms, 54 k-points, bands at 1 k-point): 27 s on 16 vCPUs (AMD EPYC).", "Our DFT code, r²SCAN single point with band energies (8 atoms, 128 k-points, bands at 4 k-points): 7 s on 4 vCPUs (AMD EPYC).", "Our DFT code, r²SCAN DFPT Γ-point phonons, permittivity and Born charges with their ground state (8 atoms, 96 k-points, further k-points of its own for the field's response): 20 s on 16 vCPUs (AMD EPYC).", "pydefect, finite-size charge corrections, 10 runs: 2 s each on 4 vCPUs (AMD EPYC), summing to 20 s.", "Its runs, timed or not, include those on the perfect crystal, and the semilocal search for the defect's structures."]}}